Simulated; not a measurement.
{"material": "amorphous Ta₄₅Si₃₅Ti₁₀Y₁₀ oxide", "family": "silicate, aluminate and oxynitride glasses", "design": {"Al": 0, "Mg": 0, "Sr": 0, "La": 0, "Y": 10, "Sc": 0, "Ta": 45, "Ti": 10, "nitrogen": 0}, "nominal_atomic_percent": {"Ta": 14.17, "Si": 11.02, "Ti": 3.15, "Y": 3.15, "O": 68.5}, "method": "A learned potential (a NEP fitted to r²SCAN) cooled 16 melts of about 399 atoms from 3485 K at 7 K/ps in LAMMPS. Anions were kept from pairing in the melts, and any percentage of N in the name is of the anions. The densities and neighbours are the potential's, at 300 K, over the 16 that stayed amorphous. The mean coordination counts the anions around a cation, which lie within 2.1 Å of Si, 2.6 Å of Ta, 2.55 Å of Ti and 3 Å of Y. The neighbours are counted in the same way. The rest are means over small cells, which the potential quenched faster. r²SCAN in the DFT code relaxed the atoms without spin, in a cell whose volume the potential had set, and HSE06 was run on the result. A gap lies between a cell's highest filled and lowest empty levels at Γ, so tail and defect states count. The formation energy is from the elements' crystals and O₂ and N₂ molecules, with no correction. The quench is many orders of magnitude faster than any real melt's, and the glass has no hydrogen or pores, so a deposited film may be denser or lighter. This composition may crystallise or unmix when it is really melted.", "check_against_measurements": {"summary": "This method's density was compared with 56 measurements on bulk silicate, aluminate and oxynitride glasses, of which 23 were new after the potential's last refit. It was 4% low on average and 11% low at worst, in the only glass with Ta, and a change between two glasses was off by 3.7% (root mean square). Only one glass had Ti, and every one with nitrogen also had Mg, Sr, Sc, Y or La. The number density is the same quantity over the known mean mass, so it has the same errors. No deposited film was compared, and nor was any gap, formation energy or coordination number.", "properties": {"density": {"bar": "met", "least_change_taken_as_resolved": "8%"}, "number density": {"bar": "met", "least_change_taken_as_resolved": "8%"}}}, "density_g_per_cm3": {"mean": 4.893, "standard_error": 0.025}, "atoms_per_nm3": {"mean": 66.96, "standard_error": 0.337}, "mean_coordination": {"mean": 5.004, "standard_error": 0.015}, "formation_energy_ev_per_atom": {"mean": -3.03, "standard_error": 0.008}, "r2scan_gap_ev": {"mean": 3.413, "standard_error": 0.074}, "hse06_gap_ev": {"mean": 4.646, "standard_error": 0.072}, "each_glass_density_g_per_cm3": [4.909, 4.943, 4.988, 5.034, 4.944, 5.026, 4.805, 4.906, 4.876, 4.658, 4.741, 4.827, 4.971, 4.921, 4.856, 4.89], "neighbours": {"Si": {"O": {"number": 4.003, "distance_angstrom": 1.628}}, "Ta": {"O": {"number": 5.45, "distance_angstrom": 1.976}}, "Ti": {"O": {"number": 4.891, "distance_angstrom": 1.922}}, "Y": {"O": {"number": 6.622, "distance_angstrom": 2.368}}}, "small_cells": {"asked": 6, "relaxed": 6, "with_hse06": 6, "whose_relaxation_ended_early": 0, "with_crystalline_order": 0}, "run_times": ["a learned potential's quench at 7 K/ps in LAMMPS, 4 melts to a run, 4 runs (397 to 400 atoms): 2,317 to 2,674 s each on 4 vCPUs (Intel Xeon).", "a learned potential's quench of 6 small cells in LAMMPS (79 atoms): 206 s on 4 vCPUs (AMD EPYC).", "r²SCAN relaxation, 6 runs (79 to 83 atoms): 44 to 163 s each on 16 vCPUs (AMD EPYC).", "r²SCAN single point, 6 runs (79 to 83 atoms): 7 to 12 s each on 16 vCPUs (AMD EPYC).", "HSE06 single point, 6 runs (79 to 83 atoms): 17 to 29 s each on 16 vCPUs (AMD EPYC)."]}